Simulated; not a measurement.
{"step": "N2O* → N2* + O*", "covered_by": "CH2CHCHCH2*, 2 in the cell, or 2.0 a nm²", "face": "Ru(0001)", "about": "Part of a network of reactions for the thermal atomic layer deposition of Ru on itself. The slab was cut from the crystal at rev-vdW-DF2's lattice (a = 2.711, c = 4.276 Å), and is 6.4 Å thick, with its lowest 50% of atoms held. In rev-vdW-DF2's tests of this slab with Cl, CO and an adatom, a finer k-mesh than the energies' moved an energy of adsorption by up to 0.01 eV (0.5%), a wider cell (where the site was the same) by 0.01 eV (0.6%), and more held layers by 0.07 eV (3.3%), where the percentages are of those energies' mean size.", "method": "Plane-wave PAW DFT in our DFT code. rev-vdW-DF2 made the structures and vibrations, from starts that learned potentials proposed, and r²SCAN+rVV10, optB88-vdW and RPBE are single points on those structures. optB88-vdW is close kin to rev-vdW-DF2, so their agreement shows little. RPBE has no dispersion, so it binds large fragments too weakly, to the slab and to each other. A star marks what is adsorbed. Energies are electronic, with no zero-point energy unless they say so. PET-MAD ran with D3 dispersion. The slab is Ru64, with its lowest 32 atoms held, in a cell of 1.02 nm² by 22.5 Å, with a dipole correction. Its k-mesh is 2×2 shifted for structures and 3×3 shifted for energies, which are extrapolated from a Gaussian smearing of 0.2 eV. Each energy had a search for lower electronic states. rev-vdW-DF2's also tested for a magnet, and the other methods have spin only where it found one. In a bond or a structure the slab's atoms are marked (s) and the layer's (l), and z is from the slab's highest atom under the layer alone. Atoms count as bonded within 1.22 times the sum of their covalent radii plus 0.1 Å, and hollows of different stacking aren't told apart. Wavenumbers are with the slab held still, so by the reduced mass the stretch of a bond to one of its atoms is too low, by up to about half where that atom is much the lighter. The layer is held still too, so the stretch of a heavy atom's bond to one of its light atoms can be several times too low. The layer's copies are spectators, and whatever the equation names is added to them. Every structure has that same count, which stay whole on the slab but are arranged anew, and its energy is taken against the layer alone, as its own search arranged it, which needn't be the lowest way. What is added can squeeze the spectators into the rest of a small cell, which can cost more than on a wide face at this coverage. Only a metal atom that is added, bare or in a complex, may bond to spectators, and not if one of its ligands is their like. Any other bond to one counts as another species, and so as another step. Whether such a layer would form, or last at a process's temperature, isn't tested here. Each reactant and product is at its lowest found, in a cell of its own with the whole layer. But N2O* was sought by landing the free molecule, so a lower form may lie behind a barrier. A path may pass through such a form, and the values still count from the given one.", "the_layer_alone_in_rev-vdW-DF2": {"copies_by_their_bonds": {"C to 1 Ru (×2); C to 2 Ru; C to 3 Ru": 2}}, "search": "The learned potential PET-MAD began 18 scans and 40 guesses with the bonds half made, tried tops in 112 further arrangements of the spectators, and refined the lowest. DFT tried 4 of its lowest paths, and a lower one may exist. Moves between sites, of the spectators too, are taken to be faster than the step.", "known_errors": ["Against 15 barriers of small molecules on Ru, Rh, Ir and NiAl, derived from measurements (three are those of functionals that match molecular beams, one of them RPBE), the mean absolute error was 0.41 eV (46% of the mean size) in rev-vdW-DF2, 0.50 (55%) in r²SCAN+rVV10, 0.35 (39%) in optB88-vdW and 0.16 (18%) in RPBE. On average rev-vdW-DF2 put the 7 from the gas 0.56 eV (77%) too low, the 5 splittings on the surface 0.29 eV (31%) too low and the 3 recombinations 0.28 eV (22%) too high. In rev-vdW-DF2, 29 differences between them of over 0.2 eV (0.87 on average) were 58% off, and 86% had the right sign. So rev-vdW-DF2 missed our pass mark (0.2 eV and 25%, with differences under 50% off and 85% right in sign). RPBE met it. Trends between faces are barely tested. No measured case had a halogen, a precursor or a large ligand, or was on Mo or a silicide.", "That check is of clean faces. Among spectators only two values were checked, water's binding among O on Ru and CO's barrier to burning among O on Rh (with 0.44 of a layer, against the measured 0.5), and the mean absolute error was 0.18 eV (20% of the mean size) in rev-vdW-DF2, 0.33 (37%) in r²SCAN+rVV10, 0.18 (21%) in optB88-vdW and 0.27 (30%) in RPBE. These are too few for a pass.", "A lower arrangement may exist. A fragment that is no step's reactant has seldom had such a start.", "Of 161 random states and tops on covered faces, a search twice as long from another seed found one lower by over 0.1 eV for 29 (18%), by 1.12 eV at most, and only a higher one for 25. It found one for 1 of the 2 that had none.", "In 14 random cases with no spin in the narrower cells, VASP's r²SCAN+rVV10 gave the saddles' heights over their two ends within 0.008 eV of this program's on average (1.0% of their mean size), and 0.04 eV at worst."], "outcome": "The top is a saddle that was converged on DFT's forces, with a negative curvature along its mode. DFT relaxations from its two sides gave the structures before and after it. Those could stop at 0.05 eV/Å, so either may be a shelf and no true minimum.", "top_above_the_reactants_eV": {"covered": {"rev-vdW-DF2": 0.16, "r²SCAN+rVV10": 0.21, "optB88-vdW": 0.12, "RPBE": 0.17, "range": "0.09 eV, 55% of their mean size (0.09 eV without RPBE)"}}, "top_above_the_free_molecule_eV": {"covered": {"rev-vdW-DF2": -1.31, "r²SCAN+rVV10": -1.46, "optB88-vdW": -1.38, "RPBE": -0.19, "range": "1.27 eV, 117% of their mean size (0.15 eV without RPBE)", "signs": "agree"}, "clean": {"rev-vdW-DF2": -1.21, "r²SCAN+rVV10": -1.44, "optB88-vdW": -1.17, "RPBE": -0.12}}, "top_above_the_products_eV": {"covered": {"rev-vdW-DF2": 2.84, "r²SCAN+rVV10": 2.99, "optB88-vdW": 2.97, "RPBE": 3.04, "range": "0.20 eV, 7% of their mean size (0.15 eV without RPBE)"}, "clean": {"rev-vdW-DF2": 2.87, "r²SCAN+rVV10": 3.02, "optB88-vdW": 2.99, "RPBE": 3.12}}, "reaction_energy_eV": {"covered": {"rev-vdW-DF2": -2.68, "r²SCAN+rVV10": -2.78, "optB88-vdW": -2.85, "RPBE": -2.87, "range": "0.19 eV, 7% of their mean size (0.17 eV without RPBE)", "signs": "agree"}}, "rise_of_the_top_from_the_clean_face_eV": {"rev-vdW-DF2": -0.1, "r²SCAN+rVV10": -0.02, "optB88-vdW": -0.2, "RPBE": -0.06, "range": "0.18 eV, of values near zero (0.18 eV without RPBE)", "signs": "too near zero to tell"}, "entrance": "PET-MAD pressed the molecule through the layer onto the slab and lifted it off in several ways, and DFT relaxed only the highest point of the lowest one or two, with the height of its centre held and springs that keep its bonds from stretching far, which can raise it. A point whose layer then moved by over 0.8 Å is passed over, so the easiest way in may be lower. It lay 4.3 Å from the slab, and at -0.21 eV against the free molecule in rev-vdW-DF2. So no clear barrier over the gas was seen, but the potential may hide one further in.", "rates": {"about": "By transition-state theory, at kT/h over the highest in free energy of the top and the two sides, with no tunnelling, diffusion or count of equivalent paths. Where two fragments meet, a constant is per site, and is to be multiplied by both coverages. The adsorbate's atoms vibrate harmonically on a rigid slab, with imaginary modes and those under 50 cm⁻¹ raised to that, which understates the entropy of what is loosely bound. They leave out the layer's own vibrations and the entropy of its arrangements.", "°C": [200, 300, 400], "forward": {"rev-vdW-DF2_zero_point_change_to_the_top_eV": -0.03, "rev-vdW-DF2_prefactor_over_the_top_at_300_°C_per_s": "1.3e+13", "log10_rate_constant_per_s": {"rev-vdW-DF2": [11.7, 12.0, 12.2], "r²SCAN+rVV10": [11.2, 11.6, 11.8], "optB88-vdW": [12.2, 12.4, 12.5], "RPBE": [11.6, 11.9, 12.2], "range": [1.0, 0.8, 0.7], "range_without_RPBE": [1.0, 0.8, 0.7]}}, "backward": {"rev-vdW-DF2_zero_point_change_to_the_top_eV": -0.06, "rev-vdW-DF2_prefactor_over_the_top_at_300_°C_per_s": "2.8e+12", "log10_rate_constant_per_s": {"rev-vdW-DF2": [-17.1, -12.0, -8.3], "r²SCAN+rVV10": [-18.8, -13.3, -9.4], "optB88-vdW": [-18.5, -13.1, -9.3], "RPBE": [-19.3, -13.7, -9.8], "range": [2.2, 1.7, 1.5], "range_without_RPBE": [1.7, 1.3, 1.1]}}, "from_the_gas": {"about": "Of an ideal gas that is trapped at every collision, and then either leaves or takes this step, on 15 sites a nm². It assumes a free way to where the path begins, which may be a ready hole in the layer, so the real chance may be orders of magnitude lower.", "collisions_per_site_and_s_at_10_Pa": [12000.0, 11000.0, 10000.0], "log10_chance_per_collision_if_the_way_in_is_free": {"rev-vdW-DF2": [0.0, 0.0, 0.0], "r²SCAN+rVV10": [0.0, 0.0, 0.0], "optB88-vdW": [0.0, 0.0, 0.0], "RPBE": [-1.3, -1.7, -1.9], "range": [1.3, 1.7, 1.9], "range_without_RPBE": [0.0, 0.0, 0.0]}}}, "in_rev-vdW-DF2": {"apart": {"N2O*": "N to 3 Ru; N to 1 Ru; O to 1 Ru", "N2*": "N to 1 Ru", "O*": "O to 3 Ru"}, "along_the_path": {"before": {"eV_against_the_top_on_the_structures_mesh": -0.17, "parting_N2–O3_Å": 1.39, "bonded": "N to 3 Ru; N to 1 Ru; O to 1 Ru"}, "top": {"eV_against_the_top_on_the_structures_mesh": 0.0, "parting_N2–O3_Å": 1.7, "bonded": "N to 3 Ru; N to 1 Ru; O to 1 Ru"}, "after": {"eV_against_the_top_on_the_structures_mesh": -1.79, "parting_N2–O3_Å": 3.45, "bonded": "N to 3 Ru; N to 1 Ru; O to 3 Ru"}}, "at_the_top": {"bonds_to_the_slab_Å": {"N1–Ru(s)": [2.03, 2.12, 2.19], "N2–Ru(s)": [2.16], "O3–Ru(s)": [1.92]}, "own_bonds_Å": {"N1–N2": 1.28, "N2–O3": 1.7}, "bader_charge_e": -1.31, "bader_charges_e": {"N1": -0.57, "N2": -0.1, "O3": -0.64}, "work_function_eV": {"the_layer_alone": 3.98, "with_it": 4.33}, "wavenumbers_cm-1": "438i 114 190 265 388 393 507 571 1145", "to_the_nearest_spectators_Å": ["N2–H(l) 2.60", "O3–H(l) 3.05"], "structure_Å": "N1 0.00 0.00 1.33; N2 -0.25 1.08 1.97; O3 -1.92 1.37 1.89; Ru(s) -1.21 -0.88 -0.05; Ru(s) 1.54 -0.80 -0.01; Ru(s) 0.21 1.57 -0.08; Ru(s) -2.45 1.51 0.04; H(l) 2.29 1.07 2.56; H(l) -1.12 4.32 2.02"}}, "run_times": ["a search for a fragment's layers with the learned potential PET-MAD (124 atoms): 1,649 s on 16 vCPUs (AMD EPYC).", "anneals by molecular dynamics, and relaxations with a learned potential, and not DFT (84 atoms): 85 s on one shared H100.", "relaxations with a learned potential, and not DFT (84 atoms): 1 s on one shared H100.", "rev-vdW-DF2 relaxation of a slab in our DFT code, 4 runs (84 atoms): 66 to 121 s each on 16 vCPUs (AMD EPYC).", "rev-vdW-DF2 single point on a slab in our DFT code, with a search for lower electronic states, 4 runs (84 to 87 atoms): 41 to 842 s each on 16 vCPUs (AMD EPYC, Intel Xeon).", "a search for a fragment's poses with the learned potential PET-MAD (67 atoms): 562 s on 16 vCPUs (AMD EPYC).", "a search for a step's saddles with the learned potential PET-MAD, 2 runs (67 to 87 atoms): 1,170 to 1,405 s each on 16 vCPUs (AMD EPYC).", "a search for a fragment's poses among spectators with the learned potential PET-MAD (87 atoms): 790 s on 16 vCPUs (AMD EPYC).", "rev-vdW-DF2 search for a saddle and its ends in our DFT code, with the learned potential PET-MAD choosing the steps (87 atoms): 2,011 s on 16 vCPUs (Intel Xeon).", "r²SCAN+rVV10 single point on a slab in our DFT code, with a search for lower electronic states, 2 runs (84 to 87 atoms): 284 to 300 s each on 16 vCPUs (Intel Xeon).", "optB88-vdW single point on a slab in our DFT code, with a search for lower electronic states, 2 runs (84 to 87 atoms): 57 to 76 s each on 16 vCPUs (AMD EPYC).", "RPBE single point on a slab in our DFT code, with a search for lower electronic states, 2 runs (84 to 87 atoms): 69 to 71 s each on 16 vCPUs (Intel Xeon).", "rev-vdW-DF2 force constants of an adsorbate by finite differences in our DFT code (87 atoms): 320 s on 16 vCPUs (AMD EPYC)."]}